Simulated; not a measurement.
{"series": "Ions by the loss of Me from SiHₙMe2, in the gas", "what_changes": "the number of H ligands, n", "about": "These values are gathered from the members' own records, and the series may have further members that aren't given here. A pair of members is compared in the methods that have both. The methods disagree on it if two put it in opposite orders, each by more than any stated margin, and it's otherwise too close to tell if one is within that margin. Signs are counted likewise. A percentage is null where the mean size is within the margin. Agreement between methods doesn't show that they're right.", "quantities": [{"quantity": "the threshold at 0 K of dissociative attachment, with the electron on what is lost, in eV", "methods_and_checks": ["A threshold is the least energy that an electron has to bring for the parts at rest, with no barrier or resonance calculated, and a negative one means that the step gives out energy. Single points in PySCF, in a triple-zeta basis with diffuse functions (quadruple zeta for CCSD(T)), on ωB97X-D3(BJ) structures, with a shared spin–orbit shift and, unless the value is vertical, zero-point energy. A member may never have been made. Each ion has the lowest form that any start reached. Other isomers weren't searched for, and may lie lower. Thresholds of attachment aren't checked against measurements."], "members": [{"member": "e⁻ + SiMe2 → SiMe + CH3⁻", "ωB97M-V": 3.17, "PBE0-D3(BJ)": 3.13, "r²SCAN-D4": 3.04, "B2GP-PLYP-D3(BJ)": 3.11, "CCSD(T)": 3.08}, {"member": "e⁻ + SiHMe2 → SiHMe + CH3⁻", "ωB97M-V": 2.58, "PBE0-D3(BJ)": 2.96, "r²SCAN-D4": 3.0, "B2GP-PLYP-D3(BJ)": 2.8, "CCSD(T)": 2.64}, {"member": "e⁻ + SiH2Me2 → SiH2Me + CH3⁻", "ωB97M-V": 3.84, "PBE0-D3(BJ)": 3.77, "r²SCAN-D4": 3.65, "B2GP-PLYP-D3(BJ)": 3.8, "CCSD(T)": 3.76}], "agreement": {"margin": 0.05, "all methods": {"on_each_member's_sign": {"agree": 3, "disagree": 0}, "on_each_pair's_order": {"agree": 2, "disagree": 0, "too_close_to_tell": 1}}, "PBE0-D3(BJ) against ωB97M-V": {"on_each_member's_sign": {"agree": 3, "disagree": 0}, "on_each_pair's_order": {"agree": 3, "disagree": 0}, "mean_difference": 0.09, "mean_absolute_difference_as_percent_of_the_mean_size": 5.1, "mean_absolute_difference_in_changes_between_members_as_percent_of_their_mean_size": 35.7}, "r²SCAN-D4 against ωB97M-V": {"on_each_member's_sign": {"agree": 3, "disagree": 0}, "on_each_pair's_order": {"agree": 2, "disagree": 0, "too_close_to_tell": 1}, "mean_difference": 0.0333, "mean_absolute_difference_as_percent_of_the_mean_size": 7.7, "mean_absolute_difference_in_changes_between_members_as_percent_of_their_mean_size": 48.4}, "B2GP-PLYP-D3(BJ) against ωB97M-V": {"on_each_member's_sign": {"agree": 3, "disagree": 0}, "on_each_pair's_order": {"agree": 3, "disagree": 0}, "mean_difference": 0.04, "mean_absolute_difference_as_percent_of_the_mean_size": 3.3, "mean_absolute_difference_in_changes_between_members_as_percent_of_their_mean_size": 22.2}, "CCSD(T) against ωB97M-V": {"on_each_member's_sign": {"agree": 3, "disagree": 0}, "on_each_pair's_order": {"agree": 3, "disagree": 0}, "mean_difference": -0.0367, "mean_absolute_difference_as_percent_of_the_mean_size": 2.4, "mean_absolute_difference_in_changes_between_members_as_percent_of_their_mean_size": 11.9}}}, {"quantity": "the threshold at 0 K of dissociative ionisation, in eV", "methods_and_checks": ["A threshold is the least energy that an electron has to bring for the parts at rest, with no barrier or resonance calculated, and a negative one means that the step gives out energy. Single points in PySCF, in a triple-zeta basis with diffuse functions (quadruple zeta for CCSD(T)), on ωB97X-D3(BJ) structures, with a shared spin–orbit shift and, unless the value is vertical, zero-point energy. A member may never have been made. Each ion has the lowest form that any start reached. Other isomers weren't searched for, and may lie lower. The check that follows covers only the members that are marked as within it. On 16 measured thresholds of dissociative ionisation (of halomethanes, three hydrides and three carbonyls), ωB97M-V is off by a mean of 0.25 eV (2.1%), which passes the limit of 3% that was set beforehand, as do its trends."], "members": [{"member": "e⁻ + SiMe2 → SiMe⁺ + CH3 + 2 e⁻", "ωB97M-V": 10.01, "PBE0-D3(BJ)": 10.15, "r²SCAN-D4": 10.08, "B2GP-PLYP-D3(BJ)": 10.01, "CCSD(T)": 10.15}, {"member": "e⁻ + SiHMe2 → SiHMe⁺ + CH3 + 2 e⁻", "ωB97M-V": 10.94, "PBE0-D3(BJ)": 11.05, "r²SCAN-D4": 10.95, "B2GP-PLYP-D3(BJ)": 10.93, "CCSD(T)": 11.08}, {"member": "e⁻ + SiH2Me2 → SiH2Me⁺ + CH3 + 2 e⁻", "ωB97M-V": 11.1, "PBE0-D3(BJ)": 11.12, "r²SCAN-D4": 11.03, "B2GP-PLYP-D3(BJ)": 11.02, "CCSD(T)": 11.17}], "agreement": {"margin": 0.05, "all methods": {"on_each_member's_sign": {"agree": 3, "disagree": 0}, "on_each_pair's_order": {"agree": 3, "disagree": 0}}, "PBE0-D3(BJ) against ωB97M-V": {"on_each_member's_sign": {"agree": 3, "disagree": 0}, "on_each_pair's_order": {"agree": 3, "disagree": 0}, "mean_difference": 0.09, "mean_absolute_difference_as_percent_of_the_mean_size": 0.8, "mean_absolute_difference_in_changes_between_members_as_percent_of_their_mean_size": 11.0}, "r²SCAN-D4 against ωB97M-V": {"on_each_member's_sign": {"agree": 3, "disagree": 0}, "on_each_pair's_order": {"agree": 3, "disagree": 0}, "mean_difference": 0.00333, "mean_absolute_difference_as_percent_of_the_mean_size": 0.5, "mean_absolute_difference_in_changes_between_members_as_percent_of_their_mean_size": 12.8}, "B2GP-PLYP-D3(BJ) against ωB97M-V": {"on_each_member's_sign": {"agree": 3, "disagree": 0}, "on_each_pair's_order": {"agree": 3, "disagree": 0}, "mean_difference": -0.03, "mean_absolute_difference_as_percent_of_the_mean_size": 0.3, "mean_absolute_difference_in_changes_between_members_as_percent_of_their_mean_size": 7.3}, "CCSD(T) against ωB97M-V": {"on_each_member's_sign": {"agree": 3, "disagree": 0}, "on_each_pair's_order": {"agree": 3, "disagree": 0}, "mean_difference": 0.117, "mean_absolute_difference_as_percent_of_the_mean_size": 1.1, "mean_absolute_difference_in_changes_between_members_as_percent_of_their_mean_size": 6.4}}}, {"quantity": "the threshold at 0 K of dissociative attachment, with the electron on what remains, in eV", "methods_and_checks": ["A threshold is the least energy that an electron has to bring for the parts at rest, with no barrier or resonance calculated, and a negative one means that the step gives out energy. Single points in PySCF, in a triple-zeta basis with diffuse functions (quadruple zeta for CCSD(T)), on ωB97X-D3(BJ) structures, with a shared spin–orbit shift and, unless the value is vertical, zero-point energy. A member may never have been made. Each ion has the lowest form that any start reached. Other isomers weren't searched for, and may lie lower. Thresholds of attachment aren't checked against measurements."], "members": [{"member": "e⁻ + SiMe2 → SiMe⁻ + CH3", "ωB97M-V": 2.52, "PBE0-D3(BJ)": 2.16, "r²SCAN-D4": 1.91, "B2GP-PLYP-D3(BJ)": 2.31, "CCSD(T)": 2.3}, {"member": "e⁻ + SiHMe2 → SiHMe⁻ + CH3", "ωB97M-V": 2.04, "PBE0-D3(BJ)": 2.05, "r²SCAN-D4": 1.91, "B2GP-PLYP-D3(BJ)": 2.08, "CCSD(T)": 1.99}, {"member": "e⁻ + SiH2Me2 → SiH2Me⁻ + CH3", "ωB97M-V": 2.72, "PBE0-D3(BJ)": 2.68, "r²SCAN-D4": 2.55, "B2GP-PLYP-D3(BJ)": 2.76, "CCSD(T)": 2.69}], "agreement": {"margin": 0.05, "all methods": {"on_each_member's_sign": {"agree": 3, "disagree": 0}, "on_each_pair's_order": {"agree": 2, "disagree": 0, "too_close_to_tell": 1}}, "PBE0-D3(BJ) against ωB97M-V": {"on_each_member's_sign": {"agree": 3, "disagree": 0}, "on_each_pair's_order": {"agree": 3, "disagree": 0}, "mean_difference": -0.13, "mean_absolute_difference_as_percent_of_the_mean_size": 5.6, "mean_absolute_difference_in_changes_between_members_as_percent_of_their_mean_size": 54.4}, "r²SCAN-D4 against ωB97M-V": {"on_each_member's_sign": {"agree": 3, "disagree": 0}, "on_each_pair's_order": {"agree": 2, "disagree": 0, "too_close_to_tell": 1}, "mean_difference": -0.303, "mean_absolute_difference_as_percent_of_the_mean_size": 12.5, "mean_absolute_difference_in_changes_between_members_as_percent_of_their_mean_size": 70.6}, "B2GP-PLYP-D3(BJ) against ωB97M-V": {"on_each_member's_sign": {"agree": 3, "disagree": 0}, "on_each_pair's_order": {"agree": 3, "disagree": 0}, "mean_difference": -0.0433, "mean_absolute_difference_as_percent_of_the_mean_size": 4.0, "mean_absolute_difference_in_changes_between_members_as_percent_of_their_mean_size": 36.8}, "CCSD(T) against ωB97M-V": {"on_each_member's_sign": {"agree": 3, "disagree": 0}, "on_each_pair's_order": {"agree": 3, "disagree": 0}, "mean_difference": -0.1, "mean_absolute_difference_as_percent_of_the_mean_size": 4.1, "mean_absolute_difference_in_changes_between_members_as_percent_of_their_mean_size": 27.9}}}]}